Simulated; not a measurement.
{"series": "surface segregation, as the dopant changes (its sublattice: cation sites; crystal: GaN; face: (10-10); cover: none; strain: strained by +3.0% in its plane)", "what_changes": "the dopant", "about": "These values are gathered from the members' own records, and the series may have further members that aren't given here. A pair of members is compared in the methods that have both. The methods disagree on it if two put it in opposite orders, each by more than any stated margin, and it's otherwise too close to tell if one is within that margin. Signs are counted likewise. A percentage is null where the mean size is within the margin. Agreement between methods doesn't show that they're right.", "quantities": [{"quantity": "the segregation energy from a deep layer to the lowest site in the outermost layer of the atoms that it replaces, with any cover left in place, in eV", "methods_and_checks": ["Plane-wave PAW DFT on slabs in the DFT code, with no zero-point terms. The structures were relaxed with r²SCAN+rVV10, and any other method is a single point on those. This sort of step missed our check against measurements. Against 6 measured segregation enthalpies on Si(001) and Ge(001), r²SCAN+rVV10 was off by 0.29 eV on average (53% of their mean size), and too low in 4. On the same structures the error was 0.30 eV (53%) in HSE06-D3(BJ), 0.26 eV (47%) in rev-vdW-DF2, 0.28 eV (51%) in RPBE. Of 9 differences over 0.3 eV between those cases, r²SCAN+rVV10 had the right sign in 8, and was off by 0.39 eV (72%) on average. The references are all one laboratory's, from growth that may not have reached equilibrium, and no compound was checked. RPBE has no dispersion term, so can put a state that dispersion binds, as it does a large adsorbed molecule, far too high. The methods' agreement is therefore also counted without it. "], "members": [{"member": "Al", "r²SCAN+rVV10": 0.33, "HSE06-D3(BJ)": 0.35, "rev-vdW-DF2": 0.36, "RPBE": 0.39, "ωB97M-V": 0.31}, {"member": "In", "r²SCAN+rVV10": -0.16, "HSE06-D3(BJ)": -0.11, "rev-vdW-DF2": -0.19, "RPBE": -0.2, "ωB97M-V": -0.09}, {"member": "Mg", "note": "Its own record lists a doubt. The program warned of one of its states in HSE06-D3(BJ).", "r²SCAN+rVV10": -1.03, "HSE06-D3(BJ)": -1.41, "rev-vdW-DF2": -0.71, "RPBE": -0.7}, {"member": "Si", "note": "Its own record lists a doubt. On a finer k-mesh, r²SCAN+rVV10 gives 0.02 eV. The program warned of one of its states in HSE06-D3(BJ).", "r²SCAN+rVV10": -0.15, "HSE06-D3(BJ)": -0.23, "rev-vdW-DF2": 0.17, "RPBE": 0.09}], "agreement": {"margin": 0.03, "all methods but RPBE": {"on_each_member's_sign": {"agree": 3, "disagree": 1}, "on_each_pair's_order": {"agree": 5, "disagree": 1}}, "all methods": {"on_each_member's_sign": {"agree": 3, "disagree": 1}, "on_each_pair's_order": {"agree": 5, "disagree": 1}}, "HSE06-D3(BJ) against r²SCAN+rVV10": {"on_each_member's_sign": {"agree": 4, "disagree": 0}, "on_each_pair's_order": {"agree": 5, "disagree": 0, "too_close_to_tell": 1}, "mean_difference": -0.0975, "mean_absolute_difference_as_percent_of_the_mean_size": 31.7, "mean_absolute_difference_in_changes_between_members_as_percent_of_their_mean_size": 34.0}, "rev-vdW-DF2 against r²SCAN+rVV10": {"on_each_member's_sign": {"agree": 3, "disagree": 1}, "on_each_pair's_order": {"agree": 5, "disagree": 0, "too_close_to_tell": 1}, "mean_difference": 0.16, "mean_absolute_difference_as_percent_of_the_mean_size": 41.9, "mean_absolute_difference_in_changes_between_members_as_percent_of_their_mean_size": 32.8}, "ωB97M-V against r²SCAN+rVV10": {"on_each_member's_sign": {"agree": 2, "disagree": 0}, "on_each_pair's_order": {"agree": 1, "disagree": 0}, "mean_difference": 0.025, "mean_absolute_difference_as_percent_of_the_mean_size": 18.4, "mean_absolute_difference_in_changes_between_members_as_percent_of_their_mean_size": 18.4}, "RPBE against r²SCAN+rVV10": {"on_each_member's_sign": {"agree": 3, "disagree": 1}, "on_each_pair's_order": {"agree": 5, "disagree": 0, "too_close_to_tell": 1}, "mean_difference": 0.148, "mean_absolute_difference_as_percent_of_the_mean_size": 40.1, "mean_absolute_difference_in_changes_between_members_as_percent_of_their_mean_size": 31.5}}}, {"quantity": "the segregation energy from a deep layer to the lowest site in the second outermost layer of the atoms that it replaces, with any cover left in place, in eV", "methods_and_checks": ["Plane-wave PAW DFT on slabs in the DFT code, with no zero-point terms. The structures were relaxed with r²SCAN+rVV10, and any other method is a single point on those. This sort of step missed our check against measurements. Against 6 measured segregation enthalpies on Si(001) and Ge(001), r²SCAN+rVV10 was off by 0.29 eV on average (53% of their mean size), and too low in 4. On the same structures the error was 0.30 eV (53%) in HSE06-D3(BJ), 0.26 eV (47%) in rev-vdW-DF2, 0.28 eV (51%) in RPBE. Of 9 differences over 0.3 eV between those cases, r²SCAN+rVV10 had the right sign in 8, and was off by 0.39 eV (72%) on average. The references are all one laboratory's, from growth that may not have reached equilibrium, and no compound was checked. RPBE has no dispersion term, so can put a state that dispersion binds, as it does a large adsorbed molecule, far too high. The methods' agreement is therefore also counted without it. "], "members": [{"member": "Al", "r²SCAN+rVV10": -0.11, "HSE06-D3(BJ)": -0.09, "rev-vdW-DF2": -0.1, "RPBE": -0.07, "ωB97M-V": -0.1}, {"member": "In", "r²SCAN+rVV10": 0.0, "HSE06-D3(BJ)": 0.02, "rev-vdW-DF2": 0.01, "RPBE": -0.02, "ωB97M-V": 0.02}, {"member": "Mg", "note": "Its own record lists a doubt. The program warned of one of its states in HSE06-D3(BJ).", "r²SCAN+rVV10": 0.02, "HSE06-D3(BJ)": -0.34, "rev-vdW-DF2": 0.18, "RPBE": 0.16}, {"member": "Si", "note": "Its own record lists a doubt. On a finer k-mesh, r²SCAN+rVV10 gives -0.77 eV. The program warned of one of its states in HSE06-D3(BJ).", "r²SCAN+rVV10": -0.93, "HSE06-D3(BJ)": -1.05, "rev-vdW-DF2": -0.69, "RPBE": -0.74}], "agreement": {"margin": 0.03, "all methods but RPBE": {"on_each_member's_sign": {"agree": 2, "disagree": 1, "too_close_to_tell": 1}, "on_each_pair's_order": {"agree": 4, "disagree": 2}}, "all methods": {"on_each_member's_sign": {"agree": 2, "disagree": 1, "too_close_to_tell": 1}, "on_each_pair's_order": {"agree": 4, "disagree": 2}}, "HSE06-D3(BJ) against r²SCAN+rVV10": {"on_each_member's_sign": {"agree": 2, "disagree": 0, "too_close_to_tell": 2}, "on_each_pair's_order": {"agree": 4, "disagree": 1, "too_close_to_tell": 1}, "mean_difference": -0.11, "mean_absolute_difference_as_percent_of_the_mean_size": 49.1, "mean_absolute_difference_in_changes_between_members_as_percent_of_their_mean_size": 43.2}, "rev-vdW-DF2 against r²SCAN+rVV10": {"on_each_member's_sign": {"agree": 2, "disagree": 0, "too_close_to_tell": 2}, "on_each_pair's_order": {"agree": 5, "disagree": 0, "too_close_to_tell": 1}, "mean_difference": 0.105, "mean_absolute_difference_as_percent_of_the_mean_size": 39.6, "mean_absolute_difference_in_changes_between_members_as_percent_of_their_mean_size": 28.4}, "ωB97M-V against r²SCAN+rVV10": {"on_each_member's_sign": {"agree": 1, "disagree": 0, "too_close_to_tell": 1}, "on_each_pair's_order": {"agree": 1, "disagree": 0}, "mean_difference": 0.015, "mean_absolute_difference_as_percent_of_the_mean_size": 27.3, "mean_absolute_difference_in_changes_between_members_as_percent_of_their_mean_size": 9.1}, "RPBE against r²SCAN+rVV10": {"on_each_member's_sign": {"agree": 2, "disagree": 0, "too_close_to_tell": 2}, "on_each_pair's_order": {"agree": 5, "disagree": 0, "too_close_to_tell": 1}, "mean_difference": 0.0875, "mean_absolute_difference_as_percent_of_the_mean_size": 36.8, "mean_absolute_difference_in_changes_between_members_as_percent_of_their_mean_size": 24.7}}}]}